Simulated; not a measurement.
{"formula": "Sr3CaFe4O12", "space_group": "P4/mmm", "property": "Bader charges", "method": {"name": "r²SCAN+U (U = 2.5 eV on Fe), with Bader's analysis of the density", "program": "our DFT code", "known_error": "In our tests on over 100 crystals, our DFT code's and VASP's mean charges of an element differed by 0.01 e in the median, and by about 0.3 e at most, in perchlorates, where our DFT code's match a calculation with all the electrons."}, "notes": ["A Bader charge is not an oxidation state: in a salt it's usually smaller, and in an alloy it also counts how the atoms share the space.", "Our own script averages the atoms' charges, and gives any maximum of the density on a bond between two like atoms of a non-metal or metalloid to those atoms.", "Electrons between the atoms, as in an electride, count as an atom's unless the density has a maximum there.", "The remaining notes are on the crystal's structure and ground state.", "r²SCAN+U can choose the wrong magnetic order, or give one to a crystal that really has none."], "caution": "The crystal's structure or ground state is in some doubt; see the notes after the results.", "structure": {"cell": {"a": 5.417, "c": 7.673}, "sites": [["Sr", "1a", 0, 0, 0], ["Sr", "1b", 0, 0, 0.5], ["Sr", "1c", 0.5, 0.5, 0], ["Ca", "1d", 0.5, 0.5, 0.5], ["Fe", "4i", 0, 0.5, 0.2516], ["O", "2e", 0, 0.5, 0.5], ["O", "2f", 0, 0.5, 0], ["O", "8r", 0.252, 0.252, 0.2535]], "relaxed_in": "r²SCAN+U (U = 2.5 eV on Fe)", "starting_structure": "a calculated one from the Materials Project"}, "values": {"mean_charges_e": {"Sr": 1.63, "Ca": 1.65, "Fe": 1.97, "O": -1.2}, "mean_basin_volumes_Å3": {"Sr": 14.9, "Ca": 11.9, "Fe": 6.6, "O": 11.8}}, "ground_state": {"method": "r²SCAN+U", "program": "our DFT code", "energy_above_hull_meV_per_atom": 13, "magnetic_order": "ferromagnetic"}, "notes_on_the_results": {"notes": ["The remaining notes are on the crystal's structure and ground state.", "The crystal comes out as a metal with its U, which suits insulators: a U favours moments, and an order of charges or orbitals that would open a gap can be missed."]}, "run_times": {"this_property": ["Our DFT code, r²SCAN+U single point with Bader charges (20 atoms, 392 k-points, spin-polarised): 19 s on 16 vCPUs (AMD EPYC)."]}}